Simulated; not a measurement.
{"formula": "CuFe2H2As2O10", "space_group": "P-1", "property": "relaxed structure and formation energy", "method": {"name": "r²SCAN+U (U = 2.5 eV on Fe)", "program": "dft", "known_error": "On oxides and halides with a U in our tests, it missed measured formation enthalpies by 0.03 eV per atom and volumes by 1% on average. Its competing phases and elements may have used any of our builds. Put on one zero, their energies agreed within 0.13 meV per atom in nine of ten, but about one magnetic run in fifty ended in another state."}, "notes": ["A learned potential took the relaxation's first steps, and DFT finished it. No distortion of lower symmetry was looked for, except any that an order of spins or orbitals brings, so the crystal may be unstable against one.", "The hull is built from a list of measured and predicted phases of these elements, in the same method. Most of those were relaxed by a learned potential and then loosely by DFT, which in a few left the potential's cell as it was.", "The energies of the metals with a U, and of O₂, F₂ and Cl₂, each have a shift that is fitted to measured formation enthalpies.", "A label such as O1 counts that element's sites, in the structure's order.", "A crystal with this formula and space group has been made, but this one began from another, predicted structure, and needn't have the same arrangement of atoms.", "The relaxed crystal is itself among the listed phases, one from the Materials Project.", "r²SCAN binds monovalent Cu in oxides too weakly against divalent Cu and the metal, by about 0.1 eV for each Cu atom in our test against measurement. So it makes Cu₂O unstable against CuO and Cu, though the real one is stable.", "Its gap is called direct or indirect in the zone of the magnetic cell, which is twice as large as the crystal's primitive cell and folds its bands.", "r²SCAN+U can choose the wrong magnetic order, or give one to a crystal that really has none."], "caution": "Some of these results are doubtful; see the notes after them.", "structure": {"cell": {"a": 5.109, "b": 5.318, "c": 7.721, "alpha": 104.18, "beta": 105.67, "gamma": 101.29}, "sites": [["Cu", "1a", 0, 0, 0], ["Fe", "2i", 0.1853, 0.5988, 0.1929], ["H", "2i", 0.2408, 0.3517, 0.6312], ["As", "2i", 0.291, 0.7932, 0.6743], ["O", "2i", 0.0279, 0.7554, 0.7675], ["O", "2i", 0.1374, 0.3281, 0.9573], ["O", "2i", 0.1549, 0.7835, 0.4488], ["O", "2i", 0.4136, 0.5029, 0.6724], ["O", "2i", 0.4349, 0.9421, 0.1928]], "relaxed_in": "r²SCAN+U (U = 2.5 eV on Fe)", "before_relaxation": {"source": "a calculated one from the Alexandria database", "space_group": "P-1", "cell": {"a": 5.175, "b": 5.381, "c": 7.878, "alpha": 103.35, "beta": 106.21, "gamma": 101.67}, "sites": [["Cu", "1a", 0, 0, 0], ["Fe", "2i", 0.1842, 0.5928, 0.1947], ["H", "2i", 0.2373, 0.3536, 0.6297], ["As", "2i", 0.2899, 0.7931, 0.6719], ["O", "2i", 0.0303, 0.7561, 0.7693], ["O", "2i", 0.1389, 0.3311, 0.9594], ["O", "2i", 0.1426, 0.7779, 0.4453], ["O", "2i", 0.415, 0.5024, 0.6718], ["O", "2i", 0.4328, 0.9394, 0.1984]]}}, "values": {"formation_energy_eV_per_atom": -1.328, "energy_above_hull_meV_per_atom": 84, "band_gap_eV": 1.76, "gap_is_direct": false, "least_direct_gap_eV": 1.88, "density_g_per_cm3": 4.3, "volume_Å3_per_atom": 11.06, "magnetic_order": "antiferromagnetic", "kind_of_order_is_decided_in_this_method": true, "net_moment_μB_per_formula_unit": 0.0, "dimensions_of_bonding": 3, "is_polar": false, "nearest_neighbours_Å": {"H–O": 0.99, "As–O": 1.66, "Cu–O": 1.89, "Fe–O": 1.91}, "neighbours": {"Cu": "6 O (2 at 1.89, 2 at 2.00 and 2 at 2.44 Å) [CuO₆ octahedron, uneven bonds, angles 78 to 102°]", "Fe": "6 O at 1.91 to 2.26 Å [FeO₆ octahedron, uneven bonds, angles 79 to 106°]", "H": "1 O at 0.99 Å, facing 1 O at 1.88 Å (O–H···O 151°)", "As": "4 O at 1.66 to 1.77 Å [AsO₄ tetrahedron, angles 105 to 115°]", "O1": "1 As at 1.69 Å, 1 Cu at 2.00 Å and 1 Fe at 2.12 Å", "O2": "1 Cu at 1.89 Å and 2 Fe at 1.91 and 1.94 Å", "O3": "1 As at 1.68 Å and 1 Fe at 2.04 Å (As–O–Fe 137°)", "O4": "1 H at 0.99 Å, 1 As at 1.77 Å and 1 Fe at 2.26 Å (As–O–Fe 139°)", "O5": "1 As at 1.66 Å, 1 Fe at 2.01 Å (As–O–Fe 144°) and 1 Cu at 2.44 Å"}, "shortest_distances_of_other_pairs_Å": {"Fe–Fe": 2.86, "Cu–Fe": 3.0}, "lowest_mixture_of_other_formulas": [{"formula": "FeAsO4·2H2O", "space_group": "Pbca", "share_of_atoms": 0.353, "formation_energy_eV_per_atom": -1.339}, {"formula": "Fe4O3(AsO4)2", "space_group": "P-1", "share_of_atoms": 0.333, "formation_energy_eV_per_atom": -1.589, "structure_is_from": "the Materials Project"}, {"formula": "Cu3(AsO4)2", "space_group": "P2_1/c", "share_of_atoms": 0.255, "formation_energy_eV_per_atom": -1.168, "structure_is_from": "the Materials Project"}, {"formula": "FeAsO4", "space_group": "P2_1/c", "share_of_atoms": 0.059, "formation_energy_eV_per_atom": -1.54, "structure_is_from": "the Materials Project"}], "energy_above_that_mixture_meV_per_atom": 63}, "notes_on_the_results": {"notes": ["Through its 6 O, Cu shares edges with 4 Fe, and corners with 4 As. Through its 6 O, Fe shares edges with 2 Cu and 1 Fe, and corners with 4 As. Through its 4 O, As shares corners with 2 Cu and 4 Fe.", "The formation energy is relative to fcc Cu, Fe's fitted energy, H₂ molecules, black As (not its usual form) and O₂'s fitted energy.", "The crystal lies 84 meV per atom above another structure of this formula, one from our own calculations in space group P-1 too but with its atoms arranged differently. That structure has a formation energy of −1.412 eV per atom and 11.0 Å³ per atom, and is listed with 17 atoms in its primitive cell. On its own mesh of k-points, that structure's gap is 1.9 eV in r²SCAN+U (a full calculation may find another magnetic order, and a gap that differs by about 1 eV).", "Occupations of the d shells' natural orbitals, out of 1 for each spin, with U = 2.5 eV on Fe: Fe, majority 1.00 × 3, 0.99 × 2 and minority 0.31, 0.19, 0.11, 0.10, 0.08.", "The crystal has moments on Cu, which has no U, and in our tests on such compounds the gap in r²SCAN+U was typically a third of HSE06's."]}, "run_times": {"relaxation_and_ground_state": ["The learned potential PET-OMat, first guess at the structure, which DFT may not use (17 atoms): 13 s on 4 vCPUs (AMD EPYC).", "r²SCAN+U single point, 26 runs (spin-polarised): from 6 s (17 atoms, 48 k-points, light settings) to 42 s (34 atoms, 120 k-points) on 16 vCPUs, summing to 6.4 min.", "r²SCAN+U single point, 4 runs (17 atoms, 40 k-points, light settings): from 21 s to 39 s (spin-polarised) on 4 vCPUs (Intel Xeon), summing to 1.9 min.", "r²SCAN+U relaxation, 3 runs (spin-polarised, 7 steps): from 19 s (17 atoms, 60 k-points) to 40 s (34 atoms, 30 k-points) on 16 vCPUs (Intel Xeon), summing to 81 s.", "r²SCAN+U single point (17 atoms, 60 k-points, spin-polarised): 3.0 min on 16 vCPUs (Intel Xeon).", "r²SCAN+U single point with band energies, 3 runs (34 atoms, 120 k-points, spin-polarised): from 69 s (bands at 75 k-points) to 1.8 min (bands at 114 k-points) on 16 vCPUs (Intel Xeon), summing to 4.5 min.", "Together these used 4.2 vCPU-hours."]}}